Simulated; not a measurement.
{"formula": "AgCrF4", "space_group": "Pmna", "property": "band gap", "method": {"name": "HSE06, without phonons or spin–orbit coupling", "program": "dft", "known_error": "In our tests on 44 magnetic insulators of 3d metals, HSE06 missed the measured gap, mostly an edge of absorption, by 0.7 eV on average, and was usually too wide."}, "notes": ["Excitations within a partly filled d shell can absorb light far below this gap.", "Coordinates of k are in the reciprocal axes of the conventional cell.", "The remaining notes are on the crystal's structure and ground state.", "r²SCAN+U can choose the wrong magnetic order, or give one to a crystal that really has none."], "structure": {"cell": {"a": 5.291, "b": 5.898, "c": 5.066}, "sites": [["Ag", "2a", 0, 0, 0], ["Cr", "2c", 0.5, 0.5, 0], ["F", "4g", 0.25, 0.3963, 0.25], ["F", "4h", 0, 0.2053, 0.638]], "relaxed_in": "r²SCAN+U (U = 1 eV on Cr)", "starting_structure": "a calculated one from the Open Quantum Materials Database"}, "values": {"band_gap_eV": 4.4, "gap_type": "indirect", "valence_top_at": "zone-boundary point k = (0.5, 0, 0)", "conduction_bottom_at": "zone-boundary point k = (0, 0.5, 0)", "least_direct_gap_eV": 4.44, "least_direct_gap_at": "zone-boundary point k = (0, 0.5, 0)", "sizes_of_the_largest_moments_within_atomic_spheres_μB": {"Cr": 2.39}}, "ground_state": {"method": "r²SCAN+U", "program": "dft", "energy_above_hull_meV_per_atom": 31, "band_gap_eV": 2.73, "magnetic_order": "antiferromagnetic"}, "run_times": {"this_property": ["HSE06 single point with band energies (12 atoms, 54 k-points, bands at 7 k-points, spin-polarised): 28 s on 16 vCPUs (AMD EPYC)."]}}